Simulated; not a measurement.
{"formula": "BaTm2Se4", "space_group": "Pnma", "property": "band gap", "method": {"name": "HSE06, without phonons or spin–orbit coupling", "program": "our DFT code", "known_error": "In our tests on six semiconductors with 4f electrons in the core, HSE06's gap was narrower than the measured one, mostly an edge of absorption, by 0.35 eV on average and by up to 0.6."}, "notes": ["Real 4f levels can lie within the gap, and absorb light below it.", "The remaining notes are on the crystal's structure and ground state.", "Tm is calculated as trivalent, with its 4f electrons held in the core, so their moment and levels are left out. Its PAW file is pslibrary's, regenerated with an added f projector that was set by agreement with VASP.", "Tm's empty 4f level may really lie below the conduction band, and narrow the gap."], "values": {"band_gap_eV": 2.1, "gap_type": "direct", "valence_top_at": "Γ", "conduction_bottom_at": "Γ", "least_direct_gap_eV": 2.1}, "structure": {"cell": {"a": 12.638, "b": 4.119, "c": 14.912}, "sites": [["Ba", "4c", 0.2402, 0.25, 0.1654], ["Tm", "4c", 0.0628, 0.25, 0.3914], ["Tm", "4c", 0.0795, 0.25, 0.9007], ["Se", "4c", 0.0854, 0.25, 0.5763], ["Se", "4c", 0.2942, 0.25, 0.841], ["Se", "4c", 0.3755, 0.25, 0.525], ["Se", "4c", 0.4752, 0.25, 0.2833]], "relaxed_in": "r²SCAN+rVV10", "starting_structure": "a measured one from the Crystallography Open Database"}, "ground_state": {"method": "r²SCAN+rVV10", "program": "our DFT code", "energy_above_hull_meV_per_atom": 0, "band_gap_eV": 1.68, "magnetic_order_without_4f_moments": "none"}, "run_times": {"this_property": ["Our DFT code, HSE06 single point with band energies (28 atoms, 12 k-points, bands at 2 k-points): 3.5 min on 32 vCPUs (AMD EPYC)."]}}